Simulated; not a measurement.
{"formula": "Rb3TaPo2S2", "space_group": "Fmm2", "property": "effective masses", "method": {"name": "r²SCAN+rVV10 without spin–orbit coupling or phonons, as the bare bands' conductivity masses, averaged over each edge's carriers at 300 K", "program": "The DFT code and BoltzTraP2 26.3.1", "known_error": "Without spin–orbit coupling, masses in compounds of Tl, Pb, Bi, Po or At can be far off, and in our tests on two lead chalcogenides were about four times the measured ones or more."}, "notes": ["A carrier's mass is the harmonic mean over directions.", "The distance to the next band is the least at one k-point, among the states within 0.1 eV of the edge.", "Spin–orbit coupling on its heavy atoms can change the masses markedly.", "Values are capped at 50 mₑ. A heavier mass is only rough, and the interpolation's noise can make it far too light.", "Coordinates of k are in the reciprocal axes of the conventional cell.", "The remaining notes are on the crystal's structure and ground state.", "Nearly all the compounds of Po from which the hull is built are copies of like elements' compounds, so a missing competing phase is likelier than usual.", "Without spin–orbit coupling, the gap in r²SCAN+rVV10 of a compound of Pb, Bi or Po can be far wider than the real one, as it is in PbTe and Bi₂Te₃.", "With spin–orbit coupling a gap in r²SCAN+rVV10 is usually too narrow, so it needn't be nearer the real one than the gap without."], "values": {"electron_mass_mₑ": 1.1, "electron_masses_by_direction_mₑ": {"along b": 0.57, "along a": 1.5, "along c": 2.5}, "electron_density_of_states_mass_mₑ": 1.3, "effective_density_of_conduction_states_at_300_K_per_cm3": 3.5e+19, "conduction_bottom_at": "zone-boundary point k = (0, 0, 1)", "distance_to_the_next_conduction_band_eV": 0.19, "hole_mass_mₑ": 0.91, "hole_masses_by_direction_mₑ": {"along b": 0.51, "along c": 0.75, "along a": "over 50"}, "hole_density_of_states_mass_mₑ": 2.2, "effective_density_of_valence_states_at_300_K_per_cm3": 8.2e+19, "valence_top_at": "zone-boundary point k = (0, 0, 1)", "distance_to_the_next_valence_band_eV": 0.35}, "structure": {"cell": {"a": 11.489, "b": 12.315, "c": 8.828}, "sites": [["Rb", "4a", 0, 0, 0], ["Rb", "8b", 0.25, 0.25, 0.1102], ["Ta", "4a", 0, 0, 0.5337], ["Po", "8c", 0, 0.1836, 0.3579], ["S", "8d", 0.1591, 0, 0.681]], "relaxed_in": "r²SCAN+rVV10", "starting_structure": "a guess, made by putting other elements into another crystal's structure, with its cell estimated from like compounds, by learned potentials and a fit to DFT's volumes"}, "ground_state": {"method": "r²SCAN+rVV10", "program": "dft", "energy_above_hull_meV_per_atom": 80, "magnetic_order": "none"}, "notes_on_the_results": {"notes": ["Holes, whose edge lies at the zone-boundary point k = (0, 0, 1): 0.51 mₑ along b, 0.75 along c and 160 along a, with a harmonic mean of 0.91. Their density-of-states mass, with all bands and valleys, is 2.20 mₑ. At the edge's own wavevector, the next band lies 0.52 eV lower. Among the states within 0.1 eV of the edge, that vertical distance falls to about 0.35 eV."]}, "run_times": {"this_property": ["r²SCAN+rVV10 single point with band energies (8 atoms, 32 k-points, bands at 42 k-points): 54 s on 4 vCPUs (Intel Xeon).", "r²SCAN+rVV10 single point with band energies, 4 runs (8 atoms, 32 k-points): from 26 s (bands at 147 k-points) to 57 s (bands at 320 k-points) on 16 vCPUs (Intel Xeon), summing to 2.8 min.", "BoltzTraP2, band interpolation and Boltzmann transport (8 atoms, 4 bands, 403 irreducible k-points): 3 s on 4 vCPUs (AMD EPYC).", "Together these used 48 vCPU-minutes."]}}